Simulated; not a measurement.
{"formula": "ScZrCu", "space_group": "Fmmm", "property": "orbital make-up of the electronic states", "method": {"name": "r²SCAN, with Löwdin's projections of the states", "program": "our DFT code", "known_error": "In our tests on 61 crystals, our DFT code and VASP agreed within 0.05 eV on a centre and 1 point on a share nine times in ten, but another choice of orbitals often changes a share by 10 to 60% of itself, and typically moves a centre by 0.1 eV, or by 0.3 for an early metal's d and 0.7 for a metal's p."}, "notes": ["Our DFT code projects the states on free atoms' orbitals, made orthogonal by Löwdin's method, and our own script averages over energy, so counts and shares are approximate.", "A shell's centre is the mean energy of the middle 80% of its filled states, over all its element's atoms, and its marks are the means around their 10% and 90% points. Its count includes its share of the bonds, so a formally empty shell has one too.", "Energies are from the Fermi level, and states are counted down to −12 eV, or −17 for Sc 3d and Zr 4d. A shell may have gaps between its marks, so its centre is a mean and needn't be a level. Weight in a distant band can pull a mark far out, and the centre too.", "Densities of states are of both spins, and are converged to about 5%, except beside narrow peaks and in dips. Those at the Fermi level are averaged over about 0.1 eV, so beside a steep edge they take in its tail.", "The rest of the states lies in shells that aren't named, such as most elements' outer s, or in no orbital, as between the atoms. Most metals' empty p shells aren't projected on, so their neighbours' counts and shares take in part of that weight.", "The d shell of Sc is wide enough to take in part of the neighbours' states, so its weight in the filled states and at the Fermi level can be too high."], "structure": {"cell": {"a": 5.013, "b": 8.825, "c": 10.371}, "sites": [["Sc", "8i", 0, 0, 0.1437], ["Zr", "8h", 0, 0.3319, 0], ["Cu", "8f", 0.25, 0.25, 0.25]], "relaxed_in": "r²SCAN", "starting_structure": "a calculated one from the Alexandria database"}, "values": {"filled_shells": {"Sc 3d": {"electrons_per_atom": 1.8, "centre_eV": -1.45, "lower_mark_eV": -3.8, "upper_mark_eV": -0.4}, "Zr 4d": {"electrons_per_atom": 3.4, "centre_eV": -1.28, "lower_mark_eV": -3.5, "upper_mark_eV": -0.4}, "Cu 3d": {"electrons_per_atom": 9.7, "centre_eV": -3.48, "lower_mark_eV": -4.0, "upper_mark_eV": -2.6}}, "states_at_the_fermi_level_per_eV_per_atom": 0.47, "mean_states_per_eV_per_atom_in_ranges_from_the_fermi_level": {"−1.5 to 0 eV": 0.95, "−0.3 to 0 eV": 0.54, "0 to 0.3 eV": 0.57, "0 to 1.5 eV": 1.0}, "shares_at_the_fermi_level_percent": {"Zr 4d": 48, "Sc 3d": 26, "Cu 3d": 3, "the rest": 23}, "states_at_the_fermi_level_per_eV_per_atom_of_its_element": {"Sc 3d": 0.36, "Zr 4d": 0.68, "Cu 3d": 0.049}}, "ground_state": {"method": "r²SCAN", "program": "our DFT code", "energy_above_hull_meV_per_atom": 42, "magnetic_order": "none"}, "notes_on_the_results": {"notes": ["Within 1.5 eV of the Fermi level the density of states, per eV and atom and averaged over about 0.1 eV, is highest (1.60) at −0.90 eV. It stays above half of that from −1.13 to −0.28 eV. Within 1.5 eV of the Fermi level it is lowest (0.42) at −1.40 eV."]}, "run_times": {"this_property": ["Our DFT code, r²SCAN single point with density of states (6 atoms, 9×9×9 k-mesh, 16×16×16 k-mesh for the density of states): 20 s on 16 vCPUs (AMD EPYC)."]}}